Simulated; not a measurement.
{"step": "In–H + H in a bond of the channel → bare In + H₂, in a cell of charge +1", "site": "a dangling bond on In, backed by two P and one O", "place": "0.5 Å into the InP from interface 1, the upper cation-terminated (001) face of InP under Al₂O₃", "stack": "Al₂O₃ on In-terminated InP(001)", "series": ["H that takes the H off one passivated site (at H114, a dangling bond on In, backed by two P and one O) in a stack of Al₂O₃ on In-terminated InP(001), by that H", "the step X–H + H in a bond of the channel → bare X + H₂, in a cell of charge +1 (X is the site's own atom), at the dangling bonds in a stack of Al₂O₃ on In-terminated InP(001)"], "model": "The clean cell has 262 atoms and is 11.8 × 11.8 Å in the plane. It repeats 19 Å of InP and 13 Å of amorphous Al₂O₃, with no vacuum. The cell is a periodic stack of 19 Å of InP(001), at its own r²SCAN lattice in the plane, and 13 Å of amorphous Al₂O₃, of about 3.2 g/cm³. The channel's two faces have 34 In–O and 2 In–H bonds. The film has just enough oxygen to close every shell. The learned potentials NEP89 and PET-MAD melted the film and cooled it over about 140 ps, with restraints that kept the faces' chosen bonds, the layers and a small dipole, and kept it from crystallising. It was chosen from several such quenches for a clean gap and a weak field in the channel, in r²SCAN, as Al₂O₃ on cation-terminated In₀.₅Ga₀.₅As(001), whose elements were then changed. r²SCAN made and undid 12 defects in it, to let it settle, and relaxed its atoms and its period. A real interface has many local structures, and this is only one model. The disorder of so small a cell leaves a built-in field of about 0.5 V/nm in the film, in HSE06, which shifts its levels with depth.", "method": "Plane-wave PAW DFT in our DFT code, with waves that fade out about a cutoff of 510 eV and end at 561, the one k-point (¼, ¼, ¼) and 0.01 eV of Gaussian smearing. A model of springs sketched routes for this step, with its possible partners and the sides from which they meet. A learned potential followed those, and proposed 2 routes. The meta-GGA r²SCAN took a single point at each one's top, and relaxed the ends of each, with all atoms free in a fixed lattice. It ran a climbing-image nudged elastic band of five inner images on 1 of them. The screened hybrid HSE06 then relaxed that route's ends and band again. The values in the double range-separated hybrid HISS are single points on HSE06's structures. A charge's periodic images are removed by this study's own solution of Komsa and Pasquarello's model for layered dielectrics. A band edge is the bulk's in the same functional, lined up by the potential in its layer. Every functional's start, top and end were solved with a search for lower electronic states. This is one step at one site of one model, and another mechanism can be lower. The energies have no vibrations, tunnelling or temperature.", "known_errors": "Against 10 measured activation energies of H₂'s reaction with dangling bonds and of the H's loss, with zero-point terms, HSE06 was 0.35 eV off on average (16% of their size). That missed our marks, but beat predicting no change between like cases. The others' mean misses were: HISS 0.36 eV (17%), r²SCAN 0.39 eV (18%). At the Si and Ge of a channel, its barriers counted from H₂ in the gas were on average 0.33 eV too low (21%), and its energies to free an H atom 0.48 eV too high (18%). Some of the measured barriers count from H₂ dissolved in the oxide, which could move that first error by 0.1 eV (6%) either way. Those are all in Si, SiGe, SiC or SiO₂, and no other material's, passivant's or step's energy was checked. This stack's HSE06 barrier for electrons from the valence edge of InP into amorphous Al₂O₃, as a mean over its interfaces, is 0.16 eV (4%) over the median of 2 laboratories' measurements, which span 0.6 eV. In 162 cases drawn at random, a wider search from another seed found a top over 0.1 eV lower in r²SCAN for 11, by up to 1.05 eV (65% of its barrier). In 124 cases, VASP's r²SCAN barrier on the same structures differed by 0.01 eV on average (0.9%). A site alone was relaxed once from the clean stack's structure, with no search for lower forms. ", "notes": ["In HSE06 and r²SCAN H264 starts on P96 alone, and not midway in a bond.", "In HSE06 and r²SCAN the program warned that an end may lie above its minimum, which would make the barrier from it too low.", "In r²SCAN the path dips at least 0.06 eV under its start on that side of the top, so the barrier from that dip is higher."], "conventions": "The reaction energy is the end's less the start's. Each is this route's own local minimum, with the reactants or the products side by side, and their lowest form can lie well under it. Atoms keep their numbers in the clean stack, but for added ones and the site's own H, which follow those, and z runs across the layers. Each near atom is given in one periodic image, so a bond may cross the cell's edge. An IAO charge is an atom's charge in our DFT code's intrinsic atomic orbitals. This thin cell's gap is wider than the bulk's, so it can hold a carrier on atoms that it would leave in a thick layer.", "bonds_in_HSE06": {"broken": ["P94–In97", "P96–H264", "In102–H263", "O112–Al143"], "formed": ["In97–O112", "H263–H264"]}, "barrier_eV": {"HSE06": 1.32, "HISS": 1.61, "r²SCAN": 1.16}, "reverse_barrier_eV": {"HSE06": 1.18, "HISS": 1.31, "r²SCAN": 1.1}, "reaction_energy_eV": {"HSE06": 0.14, "HISS": 0.3, "r²SCAN": 0.06}, "eV over the neutral dangling bond alone, H₂ in the gas and a hole at the valence edge of InP": {"start": {"HSE06": -1.64, "HISS": -2.07, "r²SCAN": -1.26}, "top": {"HSE06": -0.31, "HISS": -0.46, "r²SCAN": -0.1}, "end": {"HSE06": -1.5, "HISS": -1.76, "r²SCAN": -1.2}}, "agreement_of_the_functionals": {"spread_of_the_barrier": "0.45 eV, or 34% of HSE06's barrier", "all_give_the_reaction_energy_one_sign": true}, "paths": {"HSE06": {"distance_along_it_angstrom": [0.0, 1.18, 2.5, 3.75, 4.86, 6.28, 7.39], "uncorrected_energy_eV": [0.0, -0.03, 0.22, 1.33, 0.27, 0.17, 0.14], "lengths_angstrom": {"P94–In97": [2.64, 3.23, 3.35, 3.36, 3.41, 3.4, 3.39], "P96–In99": [4.23, 4.29, 4.2, 3.92, 3.83, 3.76, 3.74], "P96–H264": [1.41, 1.41, 1.42, 1.67, 2.5, 3.13, 3.34], "In97–O112": [3.27, 2.29, 2.23, 2.22, 2.2, 2.2, 2.21], "In99–H264": [2.92, 2.97, 3.08, 3.26, 3.22, 3.69, 3.97], "In102–H263": [1.72, 1.73, 1.75, 2.07, 2.77, 3.04, 3.4], "O112–Al143": [2.05, 2.76, 2.92, 2.93, 2.89, 2.87, 2.86], "H263–H264": [3.93, 4.05, 2.76, 1.22, 0.75, 0.75, 0.75]}}, "r²SCAN": {"distance_along_it_angstrom": [0.0, 1.01, 2.19, 3.44, 4.55, 6.0, 7.21], "uncorrected_energy_eV": [0.0, -0.06, 0.16, 1.16, 0.21, 0.09, 0.05], "lengths_angstrom": {"P94–In97": [2.67, 3.19, 3.26, 3.27, 3.32, 3.33, 3.31], "P96–In99": [4.19, 4.25, 4.15, 3.87, 3.78, 3.7, 3.67], "P96–H264": [1.41, 1.41, 1.42, 1.67, 2.52, 3.1, 3.38], "In97–O112": [3.11, 2.29, 2.24, 2.23, 2.22, 2.21, 2.22], "In99–H264": [2.88, 2.93, 3.04, 3.23, 3.21, 3.62, 4.05], "In102–H263": [1.72, 1.73, 1.74, 2.04, 2.75, 3.05, 3.52], "O112–Al143": [2.06, 2.68, 2.87, 2.88, 2.85, 2.82, 2.8], "H263–H264": [3.89, 3.87, 2.79, 1.24, 0.75, 0.75, 0.75]}}}, "hydrogen's_vibrations_in_r²SCAN": {"moving_atoms_with_all_others_held": ["H263", "H264"], "harmonic_modes_per_cm": {"start": [433, 501, 513, 552, 1779, 2403], "top": ["1358i", 487, 713, 899, 1014, 1216], "end": [110, 173, 240, 267, 300, 4342]}, "zero_point_energy_to_add_eV": {"barrier": {"H": -0.115, "D": -0.081}, "reverse_barrier": {"H": -0.069, "D": -0.048}, "reaction_energy": {"H": -0.046, "D": -0.033}}}, "rates": {"about": "Estimates as (kT/h) exp(−barrier/kT), with any zero-point term above, and with no entropy or tunnelling. They are for atoms that already lie as at that end, so the supply of a reactant isn't in them. A barrier under 0.15 eV has none, nor has a path with no top between its ends, or an end that is held or that lies over a dip. The isotope ratio is from the harmonic partition functions of the modes above. An error of 0.1 eV is a factor of 18 at 125 °C, and of 6 at 400 °C.", "forward at 125 °C": {"log10_per_second": {"HSE06": -2.3, "HISS": -6.0, "r²SCAN": -0.3}, "spread_in_decades": 5.7, "rate_over_that_with_D_for_every_moving_H": 3.3}, "forward at 400 °C": {"log10_per_second": {"HSE06": 4.1, "HISS": 2.0, "r²SCAN": 5.3}, "spread_in_decades": 3.3, "rate_over_that_with_D_for_every_moving_H": 2.1}, "reverse at 125 °C": {"log10_per_second": {"HSE06": -1.1, "HISS": -2.8, "r²SCAN": -0.1}, "spread_in_decades": 2.7, "rate_over_that_with_D_for_every_moving_H": 4.1}, "reverse at 400 °C": {"log10_per_second": {"HSE06": 4.8, "HISS": 3.9, "r²SCAN": 5.4}, "spread_in_decades": 1.5, "rate_over_that_with_D_for_every_moving_H": 2.8}}, "electrons_in_HSE06": {"gap of InP, eV": 1.32, "start": {"iao_charges": {"H263": -0.14, "H264": 0.04, "In102": 0.59, "P96": -0.14, "In99": 1.05}}, "top": {"iao_charges": {"H263": -0.17, "H264": 0.07, "In102": 0.63, "P96": -0.26, "In99": 1.02}, "localised orbitals over the valence edge of InP": [{"eV": 1.73, "spin": "both", "filling": 0.0, "largest_shares": {"In102": 0.12, "In83": 0.07, "P96": 0.07, "H264": 0.05}}]}, "end": {"iao_charges": {"H263": 0.01, "H264": 0.01, "In102": 0.75, "P96": -0.36, "In99": 1.01}}}, "ends_in_HSE06": {"start": [{"atom": "H263", "bonds_angstrom": {"In102": 1.721}}, {"atom": "H264", "bonds_angstrom": {"P96": 1.407}}, {"atom": "In102", "bonds_angstrom": {"H263": 1.721, "O108": 2.145, "P94": 2.553, "P93": 2.64}, "bond_angles_degrees": [101.1, 102.7, 108.0, 111.6, 116.8, 117.3]}, {"atom": "P96", "bonds_angstrom": {"H264": 1.407, "In104": 2.481, "In83": 2.58, "In88": 2.605}, "bond_angles_degrees": [104.6, 106.7, 107.9, 109.8, 111.6, 115.6]}, {"atom": "In99", "bonds_angstrom": {"O105": 2.033, "O111": 2.068, "O137": 2.147, "P89": 2.449}, "bond_angles_degrees": [88.2, 90.8, 110.9, 116.7, 116.9, 126.6]}], "end": [{"atom": "H263", "bonds_angstrom": {"H264": 0.747}}, {"atom": "H264", "bonds_angstrom": {"H263": 0.747}}, {"atom": "In102", "bonds_angstrom": {"O108": 2.08, "P94": 2.462, "P93": 2.549}, "bond_angles_degrees": [108.9, 123.4, 123.6]}, {"atom": "P96", "bonds_angstrom": {"In104": 2.479, "In83": 2.536, "In88": 2.543}, "bond_angles_degrees": [96.5, 98.6, 99.9]}, {"atom": "In99", "bonds_angstrom": {"O105": 2.047, "O111": 2.093, "O137": 2.184, "P89": 2.423}, "bond_angles_degrees": [85.5, 86.3, 112.3, 118.5, 120.9, 122.8]}]}, "near_atoms_in_HSE06_angstrom": {"start": {"H264": [0.77, 1.21, -0.25], "H263": [-0.72, -1.88, 1.67], "P96": [0.03, 1.83, -1.28], "In88": [-1.41, 0.11, -2.59], "In102": [-1.44, -2.96, 0.54], "In99": [3.1, -0.14, 0.87], "P93": [-2.83, -1.33, -1.0], "In104": [-1.55, 3.33, -0.09], "O111": [2.27, -1.32, 2.35], "O105": [2.97, 1.88, 0.72], "O184": [1.66, 1.2, 3.16], "O106": [-2.98, 2.21, 0.97], "P89": [3.33, -1.39, -1.22], "Al143": [2.67, 2.77, 2.21], "O162": [1.01, 3.39, 2.33], "In83": [1.6, 3.29, -2.71], "Al202": [1.97, -0.36, 3.8], "P94": [0.14, -4.3, -0.95], "O115": [-4.27, -0.06, 2.31], "Al145": [2.65, -3.03, 2.66], "O155": [0.6, -0.99, 4.74], "O231": [1.11, -3.45, 3.38], "O182": [-1.77, -2.86, 4.07], "O108": [-2.52, -4.53, 1.52], "Al147": [-0.04, -2.65, 4.5], "O137": [4.86, 0.04, 2.09], "Al234": [4.63, 0.88, 3.63], "Al241": [-2.34, -4.51, 3.34], "O112": [4.09, 4.15, 1.7], "In97": [1.88, -5.52, 0.6]}, "top, those over 0.1 Å from the start": {"H264": [0.0, 0.0, 0.0], "H263": [-0.31, -1.08, 0.49], "P96": [0.02, 1.38, -0.95], "In102": [-1.33, -2.86, 0.25], "In99": [3.16, -0.23, 0.78], "P93": [-2.97, -1.35, -1.06], "In104": [-1.46, 3.18, -0.05], "O184": [1.53, 1.16, 3.25], "P89": [3.36, -1.52, -1.26], "Al143": [2.36, 2.4, 2.27], "O162": [0.89, 3.32, 2.33], "In83": [1.45, 2.98, -2.53], "P94": [0.26, -4.43, -0.87], "O182": [-1.71, -2.78, 4.02], "O108": [-2.42, -4.36, 1.47], "Al241": [-2.28, -4.42, 3.29], "O112": [4.27, 4.51, 1.55], "In97": [2.56, -5.98, 1.02]}, "end, those over 0.1 Å from the start": {"H264": [-0.75, -0.32, 1.68], "H263": [-1.14, -0.67, 2.22], "P96": [0.25, 1.53, -0.92], "In88": [-1.26, 0.25, -2.51], "In102": [-1.63, -3.28, 0.09], "In99": [3.1, -0.21, 0.75], "In104": [-1.4, 3.19, -0.1], "O184": [1.54, 1.15, 3.23], "P89": [3.36, -1.5, -1.28], "Al143": [2.38, 2.41, 2.27], "O162": [0.91, 3.32, 2.34], "In83": [1.41, 3.07, -2.56], "P94": [0.28, -4.46, -0.92], "O112": [4.25, 4.47, 1.57], "In97": [2.58, -6.0, 1.02]}}, "run_times": ["r²SCAN relaxation in our DFT code (262 atoms): 101 s on 16 vCPUs (AMD EPYC).", "r²SCAN single point with a search for lower states in our DFT code, 5 runs (261 to 263 atoms): 168 to 497 s each on 16 vCPUs (AMD EPYC, Intel Xeon, Intel Xeon 6975P-C).", "sketches of the reaction's routes from a model of springs: 5 s on 2 vCPUs (AMD EPYC).", "searches for saddles and their ends with a learned potential, and not DFT (263 atoms): 21 s on one shared H100.", "r²SCAN single point in our DFT code, 2 runs (263 atoms): 123 to 128 s each on 16 vCPUs (AMD EPYC 9755).", "r²SCAN relaxation of a reaction's end in our DFT code, 5 runs (261 to 263 atoms): 146 to 665 s each on 16 vCPUs (AMD EPYC, Intel Xeon).", "r²SCAN elastic band in our DFT code (263 atoms): 674 s on 32 vCPUs (Intel Xeon).", "HSE06 relaxation in our DFT code (262 atoms): 233 s on 32 vCPUs (AMD EPYC).", "HSE06 single point with a search for lower states in our DFT code (262 atoms): 54 s on one H200.", "HSE06 relaxation of a reaction's end in our DFT code, 2 runs (263 atoms): 253 to 451 s each on 32 vCPUs (AMD EPYC).", "HSE06 elastic band in our DFT code (263 atoms): 125 s on one H100.", "HSE06 single point with a search for lower states in our DFT code (263 atoms): 1,709 s on 32 vCPUs (Intel Xeon).", "HSE06 single point with a search for lower states in our DFT code, 3 runs (261 to 263 atoms): 45 to 84 s each on one H100.", "HSE06 relaxation of a reaction's end in our DFT code (261 atoms): 27 s on one H100.", "HISS single point with a search for lower states in our DFT code, 4 runs (261 to 263 atoms): 59 to 115 s each on one H100.", "HISS single point with a search for lower states in our DFT code (262 atoms): 61 s on one H200.", "r²SCAN displacements of hydrogen in our DFT code, 3 runs (263 atoms): 502 to 868 s each on 16 vCPUs (AMD EPYC, Intel Xeon)."]}